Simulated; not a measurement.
{"material": "amorphous Si₀.₉Ti₀.₁O₁.₇₁N₀.₁₉ on GaN", "family": "amorphous insulators on GaN and silicon carbide", "design": {"channel": "GaN", "host": "Si", "guest": "Ti", "share": 0.1, "nitrogen": 0.1}, "what": "one periodic stack of amorphous Si₀.₉Ti₀.₁O₁.₇₁N₀.₁₉ and GaN(0001), with two interfaces", "formula": "Ga120Ti4H18N128O79Si37", "method": "Quenched from the melt with the learned potential PET-MAD, and partly relaxed in r²SCAN with the channel's inner planes held. The barriers use this stack's line-up, HSE06 edges for the channel, and dielectric-dependent PBE0 edges for the vibrating glass. The channel is two mirrored halves, whose backs are capped with hydrogen and face each other across a gap.", "check_against_measurements": {"summary": "Barriers for holes were compared with 18 photoemission values from three groups, mostly of simple oxides on GaN. A change of insulator within one group's values was 0.63 eV off, against 1.03 eV for predicting no change, but among the metal oxides alone it was hardly better than predicting no change. Barriers for electrons failed the same check (1.6 eV off, no better than no change), and oxynitrides, the interface's own dipole and the other properties are unchecked.", "properties": {"barrier for holes": {"bar": "missed, with an error in a change of 0.63 eV, where 0.5 was allowed and predicting no change gives 1.03", "least_change_taken_as_resolved": "0.65 eV"}}, "failed": {"barrier for electrons": "an error in a change of 1.63 eV, against a bar of 0.50 and 1.60 for predicting no change"}}, "known_limit": "Against 12 measured cases on GaN and SiC, ten of this method's conduction edges were within about 0.8 eV, as often high as low. MgO's was about 3 eV too low, and that of an oxide of Al and Ti 1.5 eV too high. So a change in the barrier for electrons between insulators was no better than predicting none.", "caveats": ["By our own rule, a cell is partly crystallised if its cations' strongest Bragg peak is over half a perfect crystal's. Glassy ones have 0.15 to 0.4 of it, and some lie between.", "The hybrid's gaps of these glasses can miss those of real films by about 2 eV either way. Silica's is 9.9 eV against a measured 8.9 (Afanas'ev and Stesmans, 2000), and MgO's barriers on GaN are 2.3 eV for holes and 0.1 for electrons, against a measured 1.2 and 2.8 (Supardan and colleagues, 2019)."], "against_photoemission": "This very pair wasn't compared. In the check's SiO₂ on GaN, the barrier for holes is within 0.1 eV of the median of 2 series of measurements (whose values span 1.2 eV). Nitrogen moves the valence edge, and this design may miss by another amount.", "quench_ps": 13.8, "partly_crystallised": false, "strongest_bragg_peak_of_the_cations": 0.315, "barriers_ev": {"electrons": 3.545, "holes": 0.693}, "r2scan_gap_at_one_k_point_ev": 1.125, "largest_force_left_ev_angstrom": 0.05, "structure_from_learned_potential": {"lattice_angstrom": [[9.567, 5.524, 0.0], [-9.567, 5.524, 0.0], [0.0, 0.0, 47.098]], "sites_fractional": [["Ga", 0.9969, 0.5045, 0.5954], ["Ga", 0.1681, 0.8434, 0.5995], ["Ga", 0.006, 0.0081, 0.5893], ["Ga", 0.1686, 0.3456, 0.596], ["Ga", 0.3334, 0.6732, 0.5882], ["Ga", 0.3359, 0.1729, 0.5953], ["Ga", 0.5019, 0.5046, 0.5949], ["Ga", 0.6716, 0.8551, 0.598], ["Ga", 0.4986, 0.0049, 0.5958], ["Ga", 0.6607, 0.3316, 0.5966], ["Ga", 0.8274, 0.664, 0.5961], ["Ga", 0.8392, 0.1764, 0.5951], ["N", 0.1664, 0.676, 0.583], ["N", 0.3287, 0.0021, 0.5818], ["N", 0.1683, 0.1797, 0.5815], ["N", 0.3349, 0.5066, 0.5812], ["N", 0.5008, 0.8391, 0.5819], ["N", 0.4991, 0.3382, 0.581], ["N", 0.6665, 0.6802, 0.5842], ["N", 0.8398, 0.0085, 0.5812], ["N", 0.6684, 0.1682, 0.5818], ["N", 0.8291, 0.4988, 0.5819], ["N", 0.9978, 0.8347, 0.5835], ["N", 0.0056, 0.3439, 0.5815], ["Ga", 0.1647, 0.668, 0.5403], ["Ga", 0.3323, 0.9996, 0.5409], ["Ga", 0.1686, 0.1698, 0.5398], ["Ga", 0.3335, 0.4991, 0.5395], ["Ga", 0.5022, 0.836, 0.5399], ["Ga", 0.5003, 0.3334, 0.5403], ["Ga", 0.6667, 0.669, 0.5415], ["Ga", 0.8329, 0.0009, 0.5398], ["Ga", 0.6668, 0.1673, 0.5408], ["Ga", 0.8318, 0.4985, 0.5407], ["Ga", 0.9999, 0.8318, 0.5406], ["Ga", 0.0009, 0.3344, 0.5404], ["N", 0.0, 0.5, 0.527], ["N", 0.1667, 0.8333, 0.527], ["N", 0.0, 0.0, 0.527], ["N", 0.1667, 0.3333, 0.527], ["N", 0.3333, 0.6667, 0.527], ["N", 0.3333, 0.1667, 0.527], ["N", 0.5, 0.5, 0.527], ["N", 0.6667, 0.8333, 0.527], ["N", 0.5, 0.0, 0.527], ["N", 0.6667, 0.3333, 0.527], ["N", 0.8333, 0.6667, 0.527], ["N", 0.8333, 0.1667, 0.527], ["Ga", 0.0, 0.5, 0.4854], ["Ga", 0.1667, 0.8333, 0.4854], ["Ga", 0.0, 0.0, 0.4854], ["Ga", 0.1667, 0.3333, 0.4854], ["Ga", 0.3333, 0.6667, 0.4854], ["Ga", 0.3333, 0.1667, 0.4854], ["Ga", 0.5, 0.5, 0.4854], ["Ga", 0.6667, 0.8333, 0.4854], ["Ga", 0.5, 0.0, 0.4854], ["Ga", 0.6667, 0.3333, 0.4854], ["Ga", 0.8333, 0.6667, 0.4854], ["Ga", 0.8333, 0.1667, 0.4854], ["N", 0.1667, 0.6667, 0.4718], ["N", 0.3333, 1.0, 0.4718], ["N", 0.1667, 0.1667, 0.4718], ["N", 0.3333, 0.5, 0.4718], ["N", 0.5, 0.8333, 0.4718], ["N", 0.5, 0.3333, 0.4718], ["N", 0.6667, 0.6667, 0.4718], ["N", 0.8333, 1.0, 0.4718], ["N", 0.6667, 0.1667, 0.4718], ["N", 0.8333, 0.5, 0.4718], ["N", 0.0, 0.8333, 0.4718], ["N", 1.0, 0.3333, 0.4718], ["Ga", 0.1667, 0.6667, 0.4303], ["Ga", 0.3333, 1.0, 0.4303], ["Ga", 0.1667, 0.1667, 0.4303], ["Ga", 0.3333, 0.5, 0.4303], ["Ga", 0.5, 0.8333, 0.4303], ["Ga", 0.5, 0.3333, 0.4303], ["Ga", 0.6667, 0.6667, 0.4303], ["Ga", 0.8333, 1.0, 0.4303], ["Ga", 0.6667, 0.1667, 0.4303], ["Ga", 0.8333, 0.5, 0.4303], ["Ga", 0.0, 0.8333, 0.4303], ["Ga", 1.0, 0.3333, 0.4303], ["N", 0.0, 0.5, 0.4167], ["N", 0.1667, 0.8333, 0.4167], ["N", 0.0, 0.0, 0.4167], ["N", 0.1667, 0.3333, 0.4167], ["N", 0.3333, 0.6667, 0.4167], ["N", 0.3333, 0.1667, 0.4167], ["N", 0.5, 0.5, 0.4167], ["N", 0.6667, 0.8333, 0.4167], ["N", 0.5, 0.0, 0.4167], ["N", 0.6667, 0.3333, 0.4167], ["N", 0.8333, 0.6667, 0.4167], ["N", 0.8333, 0.1667, 0.4167], ["Ga", 0.0, 0.5, 0.3752], ["Ga", 0.1667, 0.8333, 0.3752], ["Ga", 0.0, 0.0, 0.3752], ["Ga", 0.1667, 0.3333, 0.3752], ["Ga", 0.3333, 0.6667, 0.3752], ["Ga", 0.3333, 0.1667, 0.3752], ["Ga", 0.5, 0.5, 0.3752], ["Ga", 0.6667, 0.8333, 0.3752], ["Ga", 0.5, 0.0, 0.3752], ["Ga", 0.6667, 0.3333, 0.3752], ["Ga", 0.8333, 0.6667, 0.3752], ["Ga", 0.8333, 0.1667, 0.3752], ["N", 0.1667, 0.6667, 0.3616], ["N", 0.3333, 1.0, 0.3616], ["N", 0.1667, 0.1667, 0.3616], ["N", 0.3333, 0.5, 0.3616], ["N", 0.5, 0.8333, 0.3616], ["N", 0.5, 0.3333, 0.3616], ["N", 0.6667, 0.6667, 0.3616], ["N", 0.8333, 1.0, 0.3616], ["N", 0.6667, 0.1667, 0.3616], ["N", 0.8333, 0.5, 0.3616], ["N", 0.0, 0.8333, 0.3616], ["N", 1.0, 0.3333, 0.3616], ["H", 0.3333, 1.0, 0.3399], ["H", 0.1667, 0.1667, 0.3399], ["H", 0.3333, 0.5, 0.3399], ["H", 0.5, 0.8333, 0.3399], ["H", 0.6667, 0.6667, 0.3399], ["H", 0.6667, 0.1667, 0.3399], ["H", 0.8333, 0.5, 0.3399], ["H", 0.0, 0.8333, 0.3399], ["H", 1.0, 0.3333, 0.3399], ["Ga", 0.0072, 0.4917, 0.9995], ["Ga", 0.167, 0.8248, 0.002], ["Ga", 0.9949, 0.9862, 0.9972], ["Ga", 0.1585, 0.3195, 0.9993], ["Ga", 0.3355, 0.6623, 0.999], ["Ga", 0.3289, 0.1565, 0.9985], ["Ga", 0.4907, 0.4915, 0.9985], ["Ga", 0.6627, 0.827, 0.0054], ["Ga", 0.4968, 0.9971, 0.0047], ["Ga", 0.6679, 0.3323, 0.0015], ["Ga", 0.8312, 0.6553, 0.9989], ["Ga", 0.8307, 0.1614, 0.0002], ["N", 0.1696, 0.6593, 0.0141], ["N", 0.3308, 0.9958, 0.0158], ["N", 0.1614, 0.1536, 0.0122], ["N", 0.3247, 0.4899, 0.0136], ["N", 0.4993, 0.8318, 0.015], ["N", 0.4978, 0.3275, 0.0119], ["N", 0.6628, 0.659, 0.0125], ["N", 0.8321, 0.9946, 0.013], ["N", 0.6651, 0.1653, 0.0146], ["N", 0.8387, 0.4923, 0.0138], ["N", 0.9965, 0.8217, 0.0131], ["N", 0.9947, 0.3222, 0.0146], ["Ga", 0.1671, 0.6652, 0.0552], ["Ga", 0.3323, 0.0001, 0.0562], ["Ga", 0.1659, 0.1649, 0.0542], ["Ga", 0.3315, 0.4984, 0.0546], ["Ga", 0.4986, 0.8323, 0.0565], ["Ga", 0.4991, 0.3322, 0.0545], ["Ga", 0.6662, 0.664, 0.0551], ["Ga", 0.8351, 0.001, 0.0552], ["Ga", 0.6676, 0.1676, 0.0559], ["Ga", 0.8352, 0.4993, 0.0551], ["Ga", 0.9995, 0.832, 0.0547], ["Ga", 0.9999, 0.3326, 0.0552], ["N", 0.0, 0.5, 0.0687], ["N", 0.1667, 0.8333, 0.0687], ["N", 0.0, 0.0, 0.0687], ["N", 0.1667, 0.3333, 0.0687], ["N", 0.3333, 0.6667, 0.0687], ["N", 0.3333, 0.1667, 0.0687], ["N", 0.5, 0.5, 0.0687], ["N", 0.6667, 0.8333, 0.0687], ["N", 0.5, 0.0, 0.0687], ["N", 0.6667, 0.3333, 0.0687], ["N", 0.8333, 0.6667, 0.0687], ["N", 0.8333, 0.1667, 0.0687], ["Ga", 0.0, 0.5, 0.1103], ["Ga", 0.1667, 0.8333, 0.1103], ["Ga", 0.0, 0.0, 0.1103], ["Ga", 0.1667, 0.3333, 0.1103], ["Ga", 0.3333, 0.6667, 0.1103], ["Ga", 0.3333, 0.1667, 0.1103], ["Ga", 0.5, 0.5, 0.1103], ["Ga", 0.6667, 0.8333, 0.1103], ["Ga", 0.5, 0.0, 0.1103], ["Ga", 0.6667, 0.3333, 0.1103], ["Ga", 0.8333, 0.6667, 0.1103], ["Ga", 0.8333, 0.1667, 0.1103], ["N", 0.1667, 0.6667, 0.1239], ["N", 0.3333, 1.0, 0.1239], ["N", 0.1667, 0.1667, 0.1239], ["N", 0.3333, 0.5, 0.1239], ["N", 0.5, 0.8333, 0.1239], ["N", 0.5, 0.3333, 0.1239], ["N", 0.6667, 0.6667, 0.1239], ["N", 0.8333, 1.0, 0.1239], ["N", 0.6667, 0.1667, 0.1239], ["N", 0.8333, 0.5, 0.1239], ["N", 0.0, 0.8333, 0.1239], ["N", 1.0, 0.3333, 0.1239], ["Ga", 0.1667, 0.6667, 0.1654], ["Ga", 0.3333, 1.0, 0.1654], ["Ga", 0.1667, 0.1667, 0.1654], ["Ga", 0.3333, 0.5, 0.1654], ["Ga", 0.5, 0.8333, 0.1654], ["Ga", 0.5, 0.3333, 0.1654], ["Ga", 0.6667, 0.6667, 0.1654], ["Ga", 0.8333, 1.0, 0.1654], ["Ga", 0.6667, 0.1667, 0.1654], ["Ga", 0.8333, 0.5, 0.1654], ["Ga", 0.0, 0.8333, 0.1654], ["Ga", 1.0, 0.3333, 0.1654], ["N", 0.0, 0.5, 0.179], ["N", 0.1667, 0.8333, 0.179], ["N", 0.0, 0.0, 0.179], ["N", 0.1667, 0.3333, 0.179], ["N", 0.3333, 0.6667, 0.179], ["N", 0.3333, 0.1667, 0.179], ["N", 0.5, 0.5, 0.179], ["N", 0.6667, 0.8333, 0.179], ["N", 0.5, 0.0, 0.179], ["N", 0.6667, 0.3333, 0.179], ["N", 0.8333, 0.6667, 0.179], ["N", 0.8333, 0.1667, 0.179], ["Ga", 0.0, 0.5, 0.2206], ["Ga", 0.1667, 0.8333, 0.2206], ["Ga", 0.0, 0.0, 0.2206], ["Ga", 0.1667, 0.3333, 0.2206], ["Ga", 0.3333, 0.6667, 0.2206], ["Ga", 0.3333, 0.1667, 0.2206], ["Ga", 0.5, 0.5, 0.2206], ["Ga", 0.6667, 0.8333, 0.2206], ["Ga", 0.5, 0.0, 0.2206], ["Ga", 0.6667, 0.3333, 0.2206], ["Ga", 0.8333, 0.6667, 0.2206], ["Ga", 0.8333, 0.1667, 0.2206], ["N", 0.1667, 0.6667, 0.2342], ["N", 0.3333, 1.0, 0.2342], ["N", 0.1667, 0.1667, 0.2342], ["N", 0.3333, 0.5, 0.2342], ["N", 0.5, 0.8333, 0.2342], ["N", 0.5, 0.3333, 0.2342], ["N", 0.6667, 0.6667, 0.2342], ["N", 0.8333, 1.0, 0.2342], ["N", 0.6667, 0.1667, 0.2342], ["N", 0.8333, 0.5, 0.2342], ["N", 0.0, 0.8333, 0.2342], ["N", 1.0, 0.3333, 0.2342], ["H", 0.3333, 1.0, 0.2558], ["H", 0.1667, 0.1667, 0.2558], ["H", 0.3333, 0.5, 0.2558], ["H", 0.5, 0.8333, 0.2558], ["H", 0.6667, 0.6667, 0.2558], ["H", 0.6667, 0.1667, 0.2558], ["H", 0.8333, 0.5, 0.2558], ["H", 0.0, 0.8333, 0.2558], ["H", 1.0, 0.3333, 0.2558], ["N", 0.8961, 0.0825, 0.862], ["Si", 0.3479, 0.4257, 0.6548], ["N", 0.3451, 0.0791, 0.825], ["O", 0.6541, 0.6154, 0.8722], ["N", 0.8493, 0.2504, 0.7203], ["N", 0.3374, 0.9473, 0.9153], ["O", 0.1462, 0.8174, 0.8735], ["Si", 0.6941, 0.2952, 0.8525], ["Si", 0.6459, 0.1364, 0.9483], ["O", 0.0512, 0.484, 0.9623], ["Si", 0.4, 0.1416, 0.8587], ["O", 0.444, 0.4641, 0.9613], ["Si", 0.4545, 0.7906, 0.8484], ["O", 0.684, 0.9562, 0.6304], ["Ti", 0.7246, 0.7522, 0.7476], ["O", 0.8232, 0.8545, 0.7152], ["Ti", 0.8519, 0.1319, 0.8925], ["O", 0.9582, 0.1233, 0.7529], ["Si", 0.9763, 0.0289, 0.7771], ["Si", 0.6989, 0.2266, 0.704], ["Si", 0.0978, 0.3924, 0.9431], ["O", 0.7974, 0.8243, 0.8383], ["O", 0.2956, 0.2866, 0.673], ["Si", 0.654, 0.6255, 0.906], ["N", 0.67, 0.1457, 0.6712], ["Si", 0.9165, 0.9885, 0.8364], ["O", 0.386, 0.5464, 0.6785], ["O", 0.9057, 0.0491, 0.8058], ["O", 0.073, 0.9306, 0.9155], ["O", 0.5293, 0.8711, 0.8794], ["O", 0.4595, 0.0361, 0.8672], ["O", 0.6605, 0.2941, 0.9543], ["Si", 0.5319, 0.1358, 0.6519], ["O", 0.6462, 0.5668, 0.817], ["O", 0.0606, 0.4285, 0.6904], ["O", 0.7844, 0.1991, 0.7747], ["Si", 0.5336, 0.9649, 0.7312], ["O", 0.1464, 0.8627, 0.7985], ["Si", 0.2847, 0.7625, 0.6992], ["O", 0.1752, 0.8196, 0.6987], ["O", 0.4132, 0.1308, 0.6733], ["O", 0.1016, 0.4285, 0.7479], ["O", 0.6123, 0.7762, 0.7781], ["O", 0.069, 0.9944, 0.8367], ["O", 0.4574, 0.9949, 0.633], ["O", 0.5435, 0.2891, 0.8627], ["O", 0.8876, 0.8668, 0.768], ["O", 0.9299, 0.9035, 0.9627], ["Si", 0.1415, 0.6771, 0.8612], ["Si", 0.9233, 0.9073, 0.9283], ["Si", 0.6555, 0.6769, 0.8411], ["O", 0.1094, 0.6399, 0.7739], ["O", 0.6226, 0.7955, 0.6778], ["O", 0.8577, 0.8139, 0.6623], ["Si", 0.8224, 0.1369, 0.7468], ["O", 0.2581, 0.6873, 0.6681], ["Si", 0.4106, 0.5695, 0.9432], ["O", 0.6293, 0.5686, 0.6804], ["O", 0.2179, 0.8301, 0.9651], ["O", 0.8837, 0.2121, 0.6326], ["O", 0.893, 0.6399, 0.7971], ["O", 0.523, 0.6388, 0.9176], ["O", 0.0801, 0.6425, 0.8297], ["O", 0.6226, 0.0743, 0.9159], ["O", 0.801, 0.7548, 0.9171], ["Si", 0.773, 0.638, 0.6631], ["O", 0.2099, 0.4123, 0.6362], ["O", 0.5699, 0.125, 0.7253], ["Si", 0.4765, 0.04, 0.8136], ["O", 0.2503, 0.6609, 0.7261], ["O", 0.9905, 0.329, 0.9145], ["O", 0.2536, 0.1225, 0.6297], ["O", 0.2959, 0.6979, 0.8597], ["Si", 0.54, 0.6416, 0.6927], ["O", 0.6973, 0.3851, 0.7859], ["Si", 0.9217, 0.4156, 0.897], ["O", 0.7745, 0.1349, 0.9626], ["Si", 0.4737, 0.7864, 0.7834], ["O", 0.7585, 0.6041, 0.7379], ["N", 0.4618, 0.8736, 0.8159], ["O", 0.7682, 0.5616, 0.9653], ["Ti", 0.1325, 0.5106, 0.6578], ["N", 0.7962, 0.2837, 0.8782], ["O", 0.1408, 0.0835, 0.785], ["Si", 0.3279, 0.974, 0.9507], ["O", 0.0986, 0.2719, 0.9624], ["O", 0.0481, 0.5467, 0.8814], ["O", 0.4249, 0.6929, 0.9646], ["O", 0.6344, 0.4767, 0.9174], ["O", 0.886, 0.0245, 0.9186], ["O", 0.335, 0.6294, 0.7787], ["Si", 0.7684, 0.0885, 0.6525], ["O", 0.2711, 0.1001, 0.8803], ["Si", 0.995, 0.4093, 0.7221], ["Si", 0.816, 0.534, 0.7159], ["O", 0.2534, 0.4901, 0.9299], ["O", 0.5176, 0.6925, 0.8395], ["O", 0.7761, 0.5897, 0.6318], ["O", 0.8684, 0.4797, 0.9217], ["O", 0.4674, 0.4659, 0.6322], ["O", 0.4465, 0.881, 0.7032], ["O", 0.1147, 0.8191, 0.6376], ["O", 0.8504, 0.0457, 0.6757], ["Si", 0.1982, 0.9457, 0.8957], ["O", 0.4484, 0.8755, 0.7585], ["O", 0.7842, 0.4509, 0.8383], ["O", 0.0157, 0.5178, 0.6339], ["O", 0.4947, 0.0212, 0.9636], ["N", 0.6413, 0.1761, 0.8252], ["O", 0.6912, 0.9864, 0.736], ["Si", 0.4822, 0.9723, 0.896], ["O", 0.9489, 0.5263, 0.7275], ["O", 0.1313, 0.017, 0.6774], ["O", 0.5127, 0.105, 0.781], ["O", 0.5903, 0.2731, 0.6319], ["O", 0.8851, 0.6306, 0.6855], ["O", 0.5477, 0.6594, 0.7261], ["Si", 0.6708, 0.2276, 0.79], ["Si", 0.2055, 0.5921, 0.7574], ["Si", 0.0576, 0.6963, 0.7995], ["O", 0.7062, 0.3781, 0.7036], ["Si", 0.276, 0.1375, 0.6635], ["O", 0.3146, 0.1064, 0.9607], ["Si", 0.7895, 0.886, 0.6843], ["Si", 0.1782, 0.0106, 0.8114], ["Ti", 0.0645, 0.8332, 0.6723], ["Si", 0.7528, 0.5105, 0.8094], ["Si", 0.7355, 0.459, 0.9391]]}, "structure_after_r2scan": {"lattice_angstrom": [[9.567, 5.524, 0.0], [-9.567, 5.524, 0.0], [0.0, 0.0, 47.098]], "sites_fractional": [["Ga", 0.9984, 0.505, 0.5962], ["Ga", 0.1688, 0.8438, 0.6001], ["Ga", 0.007, 0.0088, 0.5901], ["Ga", 0.1701, 0.3461, 0.5968], ["Ga", 0.3345, 0.6735, 0.5889], ["Ga", 0.3372, 0.1736, 0.5957], ["Ga", 0.5034, 0.5053, 0.595], ["Ga", 0.6731, 0.8559, 0.5982], ["Ga", 0.5003, 0.0062, 0.5961], ["Ga", 0.6626, 0.3328, 0.597], ["Ga", 0.8289, 0.6651, 0.5964], ["Ga", 0.8405, 0.1769, 0.5952], ["N", 0.1674, 0.6767, 0.5831], ["N", 0.3298, 0.003, 0.582], ["N", 0.1695, 0.18, 0.5816], ["N", 0.3359, 0.5069, 0.5812], ["N", 0.5019, 0.8398, 0.5821], ["N", 0.5008, 0.3388, 0.581], ["N", 0.6679, 0.6806, 0.584], ["N", 0.841, 0.0092, 0.5812], ["N", 0.6698, 0.1693, 0.5819], ["N", 0.8309, 0.4998, 0.5821], ["N", 0.999, 0.8355, 0.5835], ["N", 0.0075, 0.3449, 0.5816], ["Ga", 0.1648, 0.6681, 0.5407], ["Ga", 0.3323, 0.9997, 0.5412], ["Ga", 0.1685, 0.17, 0.5401], ["Ga", 0.3335, 0.4991, 0.5399], ["Ga", 0.5023, 0.8361, 0.5403], ["Ga", 0.5005, 0.3334, 0.5405], ["Ga", 0.667, 0.6693, 0.5418], ["Ga", 0.8332, 0.0011, 0.5401], ["Ga", 0.667, 0.1674, 0.541], ["Ga", 0.8321, 0.4985, 0.541], ["Ga", 0.0001, 0.8321, 0.541], ["Ga", 0.0013, 0.3348, 0.5408], ["N", 0.0, 0.5, 0.527], ["N", 0.1667, 0.8333, 0.527], ["N", 0.0, 0.0, 0.527], ["N", 0.1667, 0.3333, 0.527], ["N", 0.3333, 0.6667, 0.527], ["N", 0.3333, 0.1667, 0.527], ["N", 0.5, 0.5, 0.527], ["N", 0.6667, 0.8333, 0.527], ["N", 0.5, 0.0, 0.527], ["N", 0.6667, 0.3333, 0.527], ["N", 0.8333, 0.6667, 0.527], ["N", 0.8333, 0.1667, 0.527], ["Ga", 0.0, 0.5, 0.4854], ["Ga", 0.1667, 0.8333, 0.4854], ["Ga", 0.0, 0.0, 0.4854], ["Ga", 0.1667, 0.3333, 0.4854], ["Ga", 0.3333, 0.6667, 0.4854], ["Ga", 0.3333, 0.1667, 0.4854], ["Ga", 0.5, 0.5, 0.4854], ["Ga", 0.6667, 0.8333, 0.4854], ["Ga", 0.5, 0.0, 0.4854], ["Ga", 0.6667, 0.3333, 0.4854], ["Ga", 0.8333, 0.6667, 0.4854], ["Ga", 0.8333, 0.1667, 0.4854], ["N", 0.1667, 0.6667, 0.4718], ["N", 0.3333, 1.0, 0.4718], ["N", 0.1667, 0.1667, 0.4718], ["N", 0.3333, 0.5, 0.4718], ["N", 0.5, 0.8333, 0.4718], ["N", 0.5, 0.3333, 0.4718], ["N", 0.6667, 0.6667, 0.4718], ["N", 0.8333, 1.0, 0.4718], ["N", 0.6667, 0.1667, 0.4718], ["N", 0.8333, 0.5, 0.4718], ["N", 0.0, 0.8333, 0.4718], ["N", 1.0, 0.3333, 0.4718], ["Ga", 0.1667, 0.6667, 0.4303], ["Ga", 0.3333, 1.0, 0.4303], ["Ga", 0.1667, 0.1667, 0.4303], ["Ga", 0.3333, 0.5, 0.4303], ["Ga", 0.5, 0.8333, 0.4303], ["Ga", 0.5, 0.3333, 0.4303], ["Ga", 0.6667, 0.6667, 0.4303], ["Ga", 0.8333, 1.0, 0.4303], ["Ga", 0.6667, 0.1667, 0.4303], ["Ga", 0.8333, 0.5, 0.4303], ["Ga", 0.0, 0.8333, 0.4303], ["Ga", 1.0, 0.3333, 0.4303], ["N", 0.0, 0.5, 0.4167], ["N", 0.1667, 0.8333, 0.4167], ["N", 0.0, 0.0, 0.4167], ["N", 0.1667, 0.3333, 0.4167], ["N", 0.3333, 0.6667, 0.4167], ["N", 0.3333, 0.1667, 0.4167], ["N", 0.5, 0.5, 0.4167], ["N", 0.6667, 0.8333, 0.4167], ["N", 0.5, 0.0, 0.4167], ["N", 0.6667, 0.3333, 0.4167], ["N", 0.8333, 0.6667, 0.4167], ["N", 0.8333, 0.1667, 0.4167], ["Ga", 0.0, 0.5, 0.3752], ["Ga", 0.1667, 0.8333, 0.3752], ["Ga", 0.0, 0.0, 0.3752], ["Ga", 0.1667, 0.3333, 0.3752], ["Ga", 0.3333, 0.6667, 0.3752], ["Ga", 0.3333, 0.1667, 0.3752], ["Ga", 0.5, 0.5, 0.3752], ["Ga", 0.6667, 0.8333, 0.3752], ["Ga", 0.5, 0.0, 0.3752], ["Ga", 0.6667, 0.3333, 0.3752], ["Ga", 0.8333, 0.6667, 0.3752], ["Ga", 0.8333, 0.1667, 0.3752], ["N", 0.1667, 0.6667, 0.3616], ["N", 0.3333, 1.0, 0.3616], ["N", 0.1667, 0.1667, 0.3616], ["N", 0.3333, 0.5, 0.3616], ["N", 0.5, 0.8333, 0.3616], ["N", 0.5, 0.3333, 0.3616], ["N", 0.6667, 0.6667, 0.3616], ["N", 0.8333, 1.0, 0.3616], ["N", 0.6667, 0.1667, 0.3616], ["N", 0.8333, 0.5, 0.3616], ["N", 0.0, 0.8333, 0.3616], ["N", 1.0, 0.3333, 0.3616], ["H", 0.3333, 1.0, 0.3399], ["H", 0.1667, 0.1667, 0.3399], ["H", 0.3333, 0.5, 0.3399], ["H", 0.5, 0.8333, 0.3399], ["H", 0.6667, 0.6667, 0.3399], ["H", 0.6667, 0.1667, 0.3399], ["H", 0.8333, 0.5, 0.3399], ["H", 0.0, 0.8333, 0.3399], ["H", 1.0, 0.3333, 0.3399], ["Ga", 0.0089, 0.4926, 0.9994], ["Ga", 0.1681, 0.8254, 0.0017], ["Ga", 0.9946, 0.986, 0.997], ["Ga", 0.1595, 0.3201, 0.9993], ["Ga", 0.3372, 0.6633, 0.999], ["Ga", 0.3294, 0.1567, 0.9982], ["Ga", 0.4916, 0.4915, 0.9984], ["Ga", 0.6619, 0.8266, 0.004], ["Ga", 0.4975, 0.9981, 0.0046], ["Ga", 0.669, 0.3336, 0.0008], ["Ga", 0.8316, 0.6558, 0.9988], ["Ga", 0.8309, 0.1616, 0.0001], ["N", 0.171, 0.6603, 0.0141], ["N", 0.3315, 0.9964, 0.0157], ["N", 0.1619, 0.1537, 0.0121], ["N", 0.3258, 0.4906, 0.0136], ["N", 0.5002, 0.8329, 0.0151], ["N", 0.4983, 0.3275, 0.012], ["N", 0.6634, 0.6596, 0.0125], ["N", 0.8317, 0.9941, 0.0128], ["N", 0.6657, 0.1663, 0.0145], ["N", 0.8401, 0.4929, 0.0137], ["N", 0.9974, 0.8221, 0.0131], ["N", 0.9955, 0.3224, 0.0145], ["Ga", 0.1673, 0.6654, 0.055], ["Ga", 0.3324, 0.0002, 0.056], ["Ga", 0.166, 0.1649, 0.054], ["Ga", 0.3315, 0.4985, 0.0545], ["Ga", 0.4989, 0.8326, 0.0562], ["Ga", 0.4992, 0.3321, 0.0543], ["Ga", 0.6662, 0.6645, 0.0549], ["Ga", 0.8346, 0.0006, 0.0549], ["Ga", 0.6675, 0.1678, 0.0556], ["Ga", 0.8352, 0.4991, 0.0549], ["Ga", 0.9996, 0.832, 0.0545], ["Ga", 0.9999, 0.3326, 0.0551], ["N", 0.0, 0.5, 0.0687], ["N", 0.1667, 0.8333, 0.0687], ["N", 0.0, 0.0, 0.0687], ["N", 0.1667, 0.3333, 0.0687], ["N", 0.3333, 0.6667, 0.0687], ["N", 0.3333, 0.1667, 0.0687], ["N", 0.5, 0.5, 0.0687], ["N", 0.6667, 0.8333, 0.0687], ["N", 0.5, 0.0, 0.0687], ["N", 0.6667, 0.3333, 0.0687], ["N", 0.8333, 0.6667, 0.0687], ["N", 0.8333, 0.1667, 0.0687], ["Ga", 0.0, 0.5, 0.1103], ["Ga", 0.1667, 0.8333, 0.1103], ["Ga", 0.0, 0.0, 0.1103], ["Ga", 0.1667, 0.3333, 0.1103], ["Ga", 0.3333, 0.6667, 0.1103], ["Ga", 0.3333, 0.1667, 0.1103], ["Ga", 0.5, 0.5, 0.1103], ["Ga", 0.6667, 0.8333, 0.1103], ["Ga", 0.5, 0.0, 0.1103], ["Ga", 0.6667, 0.3333, 0.1103], ["Ga", 0.8333, 0.6667, 0.1103], ["Ga", 0.8333, 0.1667, 0.1103], ["N", 0.1667, 0.6667, 0.1239], ["N", 0.3333, 1.0, 0.1239], ["N", 0.1667, 0.1667, 0.1239], ["N", 0.3333, 0.5, 0.1239], ["N", 0.5, 0.8333, 0.1239], ["N", 0.5, 0.3333, 0.1239], ["N", 0.6667, 0.6667, 0.1239], ["N", 0.8333, 1.0, 0.1239], ["N", 0.6667, 0.1667, 0.1239], ["N", 0.8333, 0.5, 0.1239], ["N", 0.0, 0.8333, 0.1239], ["N", 1.0, 0.3333, 0.1239], ["Ga", 0.1667, 0.6667, 0.1654], ["Ga", 0.3333, 1.0, 0.1654], ["Ga", 0.1667, 0.1667, 0.1654], ["Ga", 0.3333, 0.5, 0.1654], ["Ga", 0.5, 0.8333, 0.1654], ["Ga", 0.5, 0.3333, 0.1654], ["Ga", 0.6667, 0.6667, 0.1654], ["Ga", 0.8333, 1.0, 0.1654], ["Ga", 0.6667, 0.1667, 0.1654], ["Ga", 0.8333, 0.5, 0.1654], ["Ga", 0.0, 0.8333, 0.1654], ["Ga", 1.0, 0.3333, 0.1654], ["N", 0.0, 0.5, 0.179], ["N", 0.1667, 0.8333, 0.179], ["N", 0.0, 0.0, 0.179], ["N", 0.1667, 0.3333, 0.179], ["N", 0.3333, 0.6667, 0.179], ["N", 0.3333, 0.1667, 0.179], ["N", 0.5, 0.5, 0.179], ["N", 0.6667, 0.8333, 0.179], ["N", 0.5, 0.0, 0.179], ["N", 0.6667, 0.3333, 0.179], ["N", 0.8333, 0.6667, 0.179], ["N", 0.8333, 0.1667, 0.179], ["Ga", 0.0, 0.5, 0.2206], ["Ga", 0.1667, 0.8333, 0.2206], ["Ga", 0.0, 0.0, 0.2206], ["Ga", 0.1667, 0.3333, 0.2206], ["Ga", 0.3333, 0.6667, 0.2206], ["Ga", 0.3333, 0.1667, 0.2206], ["Ga", 0.5, 0.5, 0.2206], ["Ga", 0.6667, 0.8333, 0.2206], ["Ga", 0.5, 0.0, 0.2206], ["Ga", 0.6667, 0.3333, 0.2206], ["Ga", 0.8333, 0.6667, 0.2206], ["Ga", 0.8333, 0.1667, 0.2206], ["N", 0.1667, 0.6667, 0.2342], ["N", 0.3333, 1.0, 0.2342], ["N", 0.1667, 0.1667, 0.2342], ["N", 0.3333, 0.5, 0.2342], ["N", 0.5, 0.8333, 0.2342], ["N", 0.5, 0.3333, 0.2342], ["N", 0.6667, 0.6667, 0.2342], ["N", 0.8333, 1.0, 0.2342], ["N", 0.6667, 0.1667, 0.2342], ["N", 0.8333, 0.5, 0.2342], ["N", 0.0, 0.8333, 0.2342], ["N", 1.0, 0.3333, 0.2342], ["H", 0.3333, 1.0, 0.2558], ["H", 0.1667, 0.1667, 0.2558], ["H", 0.3333, 0.5, 0.2558], ["H", 0.5, 0.8333, 0.2558], ["H", 0.6667, 0.6667, 0.2558], ["H", 0.6667, 0.1667, 0.2558], ["H", 0.8333, 0.5, 0.2558], ["H", 0.0, 0.8333, 0.2558], ["H", 1.0, 0.3333, 0.2558], ["N", 0.9159, 0.0933, 0.8621], ["Si", 0.3546, 0.4314, 0.6551], ["N", 0.3526, 0.0838, 0.8249], ["O", 0.6576, 0.6161, 0.8723], ["N", 0.8556, 0.2514, 0.7205], ["N", 0.3402, 0.9481, 0.915], ["O", 0.1487, 0.8194, 0.8731], ["Si", 0.6997, 0.2981, 0.8532], ["Si", 0.6469, 0.137, 0.9482], ["O", 0.0594, 0.4884, 0.9626], ["Si", 0.4046, 0.1439, 0.8588], ["O", 0.4469, 0.4649, 0.9612], ["Si", 0.4594, 0.7929, 0.8486], ["O", 0.686, 0.9554, 0.6307], ["Ti", 0.7288, 0.7512, 0.7485], ["O", 0.8292, 0.8559, 0.7158], ["Ti", 0.8635, 0.1361, 0.8921], ["O", 0.9628, 0.1222, 0.7531], ["Si", 0.9818, 0.0281, 0.7772], ["Si", 0.7059, 0.2288, 0.7043], ["Si", 0.105, 0.3972, 0.943], ["O", 0.8006, 0.8304, 0.8399], ["O", 0.3051, 0.294, 0.6738], ["Si", 0.6586, 0.626, 0.906], ["N", 0.6751, 0.1475, 0.6712], ["Si", 0.9255, 0.9914, 0.8366], ["O", 0.3923, 0.5534, 0.6783], ["O", 0.9127, 0.0493, 0.8058], ["O", 0.077, 0.9331, 0.9156], ["O", 0.5375, 0.8759, 0.8793], ["O", 0.4619, 0.0363, 0.867], ["O", 0.6596, 0.2937, 0.9548], ["Si", 0.537, 0.1385, 0.6524], ["O", 0.6547, 0.573, 0.8172], ["O", 0.0688, 0.4287, 0.6908], ["O", 0.7943, 0.2045, 0.7752], ["Si", 0.5384, 0.9688, 0.732], ["O", 0.1597, 0.8632, 0.7989], ["Si", 0.2885, 0.7665, 0.7003], ["O", 0.1792, 0.8244, 0.6996], ["O", 0.4183, 0.1342, 0.6736], ["O", 0.1089, 0.4289, 0.7481], ["O", 0.6177, 0.7788, 0.7782], ["O", 0.0743, 0.9908, 0.8362], ["O", 0.4612, 0.9981, 0.6333], ["O", 0.5488, 0.29, 0.8637], ["O", 0.8923, 0.8656, 0.7681], ["O", 0.9312, 0.9031, 0.9626], ["Si", 0.1464, 0.6787, 0.8618], ["Si", 0.9262, 0.9071, 0.9281], ["Si", 0.6607, 0.6808, 0.8414], ["O", 0.1104, 0.6357, 0.7744], ["O", 0.6281, 0.7996, 0.6785], ["O", 0.8629, 0.8179, 0.6626], ["Si", 0.8283, 0.1388, 0.7475], ["O", 0.2608, 0.6913, 0.669], ["Si", 0.4168, 0.5724, 0.9433], ["O", 0.6339, 0.5723, 0.6803], ["O", 0.2197, 0.8312, 0.965], ["O", 0.8873, 0.2098, 0.6325], ["O", 0.9018, 0.6461, 0.7986], ["O", 0.5304, 0.6429, 0.918], ["O", 0.0877, 0.6402, 0.8302], ["O", 0.6234, 0.0775, 0.9159], ["O", 0.8065, 0.7525, 0.9173], ["Si", 0.779, 0.6421, 0.6635], ["O", 0.2164, 0.417, 0.6363], ["O", 0.5758, 0.1288, 0.7253], ["Si", 0.4838, 0.0439, 0.8139], ["O", 0.2538, 0.6631, 0.7267], ["O", 0.9973, 0.3331, 0.9149], ["O", 0.2592, 0.1315, 0.6303], ["O", 0.3022, 0.7022, 0.861], ["Si", 0.5457, 0.6453, 0.6933], ["O", 0.7078, 0.39, 0.7869], ["Si", 0.9258, 0.4177, 0.8976], ["O", 0.7764, 0.1377, 0.9626], ["Si", 0.4789, 0.7892, 0.7838], ["O", 0.7641, 0.6039, 0.738], ["N", 0.4677, 0.8763, 0.8162], ["O", 0.7659, 0.5589, 0.9657], ["Ti", 0.1386, 0.5145, 0.6585], ["N", 0.8019, 0.2854, 0.8789], ["O", 0.1459, 0.08, 0.7845], ["Si", 0.33, 0.9745, 0.9503], ["O", 0.1053, 0.2761, 0.9622], ["O", 0.0524, 0.5514, 0.8828], ["O", 0.4334, 0.6955, 0.9652], ["O", 0.6359, 0.4758, 0.9172], ["O", 0.8851, 0.0218, 0.9184], ["O", 0.3408, 0.6318, 0.779], ["Si", 0.7717, 0.0881, 0.6528], ["O", 0.275, 0.102, 0.8803], ["Si", 0.0016, 0.4098, 0.7225], ["Si", 0.823, 0.5357, 0.7161], ["O", 0.2602, 0.4963, 0.9299], ["O", 0.521, 0.6935, 0.8397], ["O", 0.782, 0.5947, 0.6321], ["O", 0.8707, 0.4779, 0.9229], ["O", 0.4734, 0.4716, 0.6322], ["O", 0.4504, 0.8849, 0.7038], ["O", 0.1187, 0.8241, 0.6381], ["O", 0.8557, 0.0474, 0.6758], ["Si", 0.2012, 0.9474, 0.8954], ["O", 0.4524, 0.8779, 0.7589], ["O", 0.7894, 0.4548, 0.8395], ["O", 0.0196, 0.5183, 0.6344], ["O", 0.4962, 0.0206, 0.9636], ["N", 0.6484, 0.1795, 0.8259], ["O", 0.6955, 0.9895, 0.7366], ["Si", 0.4861, 0.974, 0.8957], ["O", 0.9565, 0.5279, 0.7271], ["O", 0.1376, 0.0231, 0.6779], ["O", 0.5236, 0.1094, 0.7814], ["O", 0.5948, 0.2754, 0.6321], ["O", 0.8907, 0.6337, 0.6857], ["O", 0.5531, 0.6606, 0.7266], ["Si", 0.6806, 0.2321, 0.7909], ["Si", 0.2103, 0.5925, 0.758], ["Si", 0.0655, 0.6971, 0.8003], ["O", 0.7141, 0.3808, 0.7032], ["Si", 0.2824, 0.1438, 0.6642], ["O", 0.3175, 0.1072, 0.9605], ["Si", 0.7949, 0.8885, 0.6852], ["Si", 0.1855, 0.0104, 0.8112], ["Ti", 0.0699, 0.839, 0.6732], ["Si", 0.761, 0.5152, 0.8104], ["Si", 0.7359, 0.4583, 0.9393]]}, "definitions": "The barrier for holes is the channel's valence edge less the insulator's, and that for electrons is the insulator's conduction edge less the channel's. By our own rule, the glass's valence edge passes over one filled level for every 20 anions, which in oxides usually puts it 0.2 to 0.7 eV under the highest, and with nitrogen can put it further. Its conduction edge passes over up to as many empty levels that are spread over fewer than ten atoms.", "run_times": ["r²SCAN and HSE06 on the channel's crystal (4 atoms): 11 s on 16 vCPUs (Intel Xeon).", "melt, quench and vibrations of the glass with PET-MAD, 6 runs (116 atoms): 2,760 to 3,113 s each on 4 vCPUs (AMD EPYC).", "r²SCAN relaxation of the glass in the DFT code, 6 runs (116 atoms): 142 to 260 s each on 16 vCPUs (AMD EPYC).", "levels of the glass in the DFT code, once with HSE06 and twice with dielectric-dependent PBE0, 6 runs (116 atoms): 180 to 379 s each on 16 vCPUs (AMD EPYC, Intel Xeon).", "melt and quench of the insulator on the channel with PET-MAD, 10 runs (296 atoms): 544 to 1,704 s each on 16 vCPUs (AMD EPYC, Intel Xeon).", "r²SCAN relaxation of the stack in the DFT code, 10 runs (386 atoms): 368 to 1,121 s each on 16 vCPUs (AMD EPYC, Intel Xeon)."]}